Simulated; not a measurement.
{"property": "core-level binding energies and their shifts (XPS)", "molecule": "GeBr4", "molecule_name": "germanium tetrabromide", "structure_from": "One conformer of a single free molecule, which r²SCAN+rVV10 in our DFT code relaxed from the learned potential OrbMol's. Some such vapours are largely dimers, and some of these compounds may never have been made.", "series": ["Core levels of compounds of Ge, as free molecules, changing the ligands", "Core levels of the compounds MBr4, as free molecules, changing the central atom M"], "definition": "A binding energy is the energy that takes one electron out of that atom's core shell, with the other electrons relaxed and the nuclei held, as in the main line of an X-ray photoelectron spectrum (XPS). It counts from the vacuum level. A shift is this line less the other, so that a positive one is a higher binding energy. Its initial-state part is the change in the depth of the shell's Kohn–Sham level without a hole, and its final-state part is the rest, which is negative where the hole is better screened. Satellites, multiplets and vibrations are left out.", "method": "Plane-wave PAW DFT in VASP 6.6.1, in r²SCAN, HSE06, RPBE and PBEsol, all on that one structure, with a cutoff of 450 eV, real-space projectors, Gaussian smearing of 0.05 eV and a cube 14 Å wide, with the Coulomb kernel cut off. The PAW files are Ge_d and Br_GW. Each energy is the difference of two self-consistent total energies, with and without the hole (ΔSCF). The hole is spherical and has no spin, and the rest of the core is frozen. The runs have no spin. The electron leaves the molecule. With a hole the bands' fillings are held, with few or no empty bands, so VASP's warnings of too few bands and of their order are expected. The energy is minimised until a step gains under 3 meV, or for at most 40 steps (twice, if those still gain over 30), in PBEsol from the ground state's orbitals, and then in each other functional from the last one's. That aims at the state which grows out of the ground state, though where the hole pulls an empty level down, electrons can drift into it. Ge's 3d shell is in the valence, so a hole in its 3p shell stands in for one in 3d. Charges are Bader's, from critic2, and count the hole's own. They're only a rough guide to a shift, since a hole makes its atom's basin swell, and the border between two atoms of one element moves easily.", "scale": "The calculation gives only differences, so each functional is made to match one measured line of each element, which no shift depends on: Ge 3d5/2 at 36.85 eV in GeH4 gas (our estimate from the unresolved doublet's 36.9 eV in Perry and Jolly, 1973, on a later calibration); Br 3d5/2 at 77.36 eV in HBr gas (as given by Beach, 1985).", "known_errors": "Our lab check was on free molecules. r²SCAN missed 90 measured shifts between two gases or two atoms of one by 0.14 eV on average, or 7% of their mean size (HSE06 by 0.16 eV, RPBE by 0.21 eV and PBEsol by 0.17 eV), and by 0.8 at most, and had the right sign in 86 of the 86 of 0.2 eV or more. That met our own marks. On the molecules by which we chose the PAW files, r²SCAN's shifts differed on average from those of all-electron PySCF, whose whole core relaxes, by 0.04 eV for Ge (1%; 5 molecules; 0.10 eV in the final-state part alone) and 0.08 eV for Br (3%; 4 molecules; 0.01 eV in the final-state part alone). A line also depends on its structure: bonds 0.02 Å shorter moved one molecule's Hf 4f by 0.22 eV.", "second_code": "PySCF repeated the shifts on the same structures, also with a spherical hole that has no spin, but always in the line's own shell, and with the whole core relaxed. Its r²SCAN has all electrons, scalar relativity (X2C), and Dyall's triple-zeta basis, with its core functions on the hole's atom. That missed 84 of our check's measured shifts by 0.14 eV on average, or 7%, where VASP's r²SCAN missed them by 0.13.", "lines": [{"line": "Ge 3d5/2", "atom": "Ge1", "which_is": "Ge bonded to 4 Br", "atoms_like_it_with_itself": 1, "bond_lengths_ang": {"Br": [2.28, 2.28, 2.28, 2.28]}, "binding_energy_eV": {"r²SCAN": 38.84, "HSE06": 38.94, "RPBE": 38.62, "PBEsol": 38.69}, "shifts": [{"from": "free GeH4's Ge bonded to 4 H", "eV": {"r²SCAN": 1.99, "HSE06": 2.09, "RPBE": 1.77, "PBEsol": 1.84}, "initial-state_part_in_r²SCAN_eV": 3.01, "final-state_part_in_r²SCAN_eV": -1.02}], "that_shift_in_PySCF": {"eV": {"r²SCAN": 1.95}}, "in_r²SCAN": {"bader_charge_without_and_with_the_hole_e": [1.5, 1.32]}}, {"line": "Br 3d5/2", "atom": "Br2", "which_is": "Br bonded to Ge", "atoms_like_it_with_itself": 4, "bond_lengths_ang": {"Ge": [2.28]}, "binding_energy_eV": {"r²SCAN": 76.39, "HSE06": 76.41, "RPBE": 76.3, "PBEsol": 76.38}, "shifts": [{"from": "free HBr's Br bonded to H", "eV": {"r²SCAN": -0.97, "HSE06": -0.95, "RPBE": -1.06, "PBEsol": -0.98}, "initial-state_part_in_r²SCAN_eV": 0.36, "final-state_part_in_r²SCAN_eV": -1.33}], "that_shift_in_PySCF": {"eV": {"r²SCAN": -0.92}}, "in_r²SCAN": {"bader_charge_without_and_with_the_hole_e": [-0.38, 0.22]}}], "agreement_of_the_functionals": {"shifts_whose_sign_they_agree_on": 2, "shifts_whose_sign_they_disagree_on": 0, "their_mean_span": "0.21 eV, or 15% of the shifts' mean size"}, "structure": {"about": "In Å. The atoms with lines are numbered.", "atoms": ["Ge1 0.00 0.00 0.00", "Br2 2.17 -0.25 0.63", "Br -0.16 1.69 -1.52", "Br -1.27 0.49 1.83", "Br -0.75 -1.94 -0.94"]}, "run_times": ["a molecule's ground state and core hole in PySCF, in r²SCAN, 2 runs (5 atoms): 69 to 79 s each on 16 vCPUs (AMD EPYC, Intel Xeon)."]}